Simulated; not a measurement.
{"defect": "interstitial H", "place": "4.9 Å into the amorphous SiO₂ from interface 2, 4H-SiC(11-20) under nitrided SiO₂", "stack": "nitrided SiO₂ on 4H-SiC(11-20)", "series": ["interstitial H in a stack of nitrided SiO₂ on 4H-SiC(11-20), by its depth at interface 1, 4H-SiC(11-20) under nitrided SiO₂"], "model": "The clean cell has 251 atoms and is 10.7 × 10.1 Å in the plane. It repeats 15 Å of 4H-SiC and 12 Å of amorphous SiO₂, with no vacuum. In the plane the 4H-SiC has r²SCAN's lattice constant (a = 3.078 Å). The film is one small, fully bonded network of about 2.3 g/cm³, which stands in for the glass. Each face has seven Si–O and one C–Si bonds to the film, with six threefold N atoms in place of C. The cell is one of 48 networks that were annealed by switching bonds under a model of springs, with four H atoms on chosen sorts of site. The learned potential PET-MAD relaxed the lowest, and r²SCAN chose among eight for a low energy, a clean gap, a small field in the channel and a usual density. The cell was aged until 47 anneals and pushes with PET-MAD proposed nothing that r²SCAN put 0.01 eV lower. r²SCAN then relaxed its atoms and its period. A real interface has many local structures, and this is only one.", "method": "Plane-wave PAW DFT in our DFT code, with waves that fade out about a cutoff of 510 eV and end at 561, the one k-point (¼, ¼, ¼) and 0.01 eV of Gaussian smearing. The meta-GGA r²SCAN and the screened hybrid HSE06 each relaxed all the atoms, at a fixed lattice. The learned potential PET-MAD, which knows no charge, relaxed 74 starts near this site and proposed 32 forms. Rough neutral single points, and then the relaxed states' orbitals, suggested which charges could be stable with the Fermi level between about -1.6 and 4.7 eV on HSE06's scale below. No charge past ±4 was tried, nor past ±2 in a cell that differs from the clean one only by an O atom or an added H. r²SCAN relaxed the likeliest forms, and some that were built by rule, with the charge +1, 0 or −1. In each charge that it held, it also relaxed any new form among the lowest two that another learned potential found from those forms and 32 or more distortions. That search had two rounds, whose starts and forms are counted together, repeats included. The second had more and other distortions, and handed up to twice as many forms to r²SCAN. HSE06 relaxed the lowest of them and further starts, with the charge +1, 0 or −1. Each charge's lowest state was then solved again, in every functional, with a free spin and a search for lower electronic states. A charge counts only if it stays at the defect. Its periodic images are removed by this study's own solution of Komsa and Pasquarello's model, with a Gaussian charge and a fitted dipole between layers of calculated permittivity, lined up at the far atoms. As a check, HSE06 relaxed each state again in a cell of twice the area, without that search. A layer's band edges are calculated apart, in the same functional on a k-mesh, and lined up by the potential at its inner atoms. They are the bulk material's, and lack a thin layer's confinement, though a monolayer's are those of the lone sheet. A crystal's have r²SCAN's shift from spin–orbit coupling, which nothing else has, and a glass's lie in the tails of its bands. No energy has vibrations or temperature.", "known_errors": "Against 10 measured levels of dangling bonds at Si and SiC under SiO₂, HSE06 was 0.58 eV off on average (28% of the gap). That failed our check, as it did no better between like cases than predicting no change. On Si its +1/0 levels were on average 0.31 eV too low (28%), and its 0/−1 levels 0.13 eV too high (12%). On SiC those of a C adatom over a second-layer C, which may not be the measured centre, were 2.01 eV too high (62%). On the hollow site, which was tried afterwards, its +1/0 level was 0.43 eV too low (13%), and its 0/−1 level 0.92 eV too high (28%). Against 46 measured levels of main-group defects in bulk crystals, placed in the middle of such stacks' channels, HSE06 gave a value for 43, and was 0.13 eV off on average (7% of the gap). That missed our marks, but beat predicting no change between like cases. Against 24 measured levels of transition metals placed likewise, HSE06 was 0.18 eV off on average (13% of the gap). That passed our check. Against 9 measured levels in insulators, which are less surely assigned, HSE06 gave a value for 7, and was 0.54 eV off on average (8% of the insulator's calculated gap), mostly too low. That missed our marks, but beat predicting no change between like cases. Against 36 measured valence offsets at insulators, HSE06 was 0.73 eV off on average (36% of their size), mostly too low. That missed our marks, but beat predicting no change between like cases. HSE06's isotropic hyperfine couplings were a median of 22% from 9 measured ones. That missed our marks, but beat predicting no change between like cases. A 4×4 k-mesh moved r²SCAN's formation energies of seven defects by up to 0.03 eV (about 1%) in a stack on Si that is 12 Å wide, and a Si vacancy's by 0.18 eV (about 5%) in one of 11 Å. The search for forms had one round unless the method says two, and it can miss a lower one, above all in a glass. After one round, a harder search put some charge over 0.1 eV lower in r²SCAN in 18 of 70 random defects, by 0.55 eV on average (19% of those formation energies) and up to 1.3. After two, a third round did so in 8 of 50 others, by 0.47 eV on average (23% of those formation energies) and up to 1.0. A state with fewer than two unpaired electrons had our DFT code's light search for lower electronic states, and its standard one lowered none of 180 such states. In 139 defects, VASP's r²SCAN levels on the same structures differed by 0.02 eV on average (0.8% of the first layer's HSE06 gap).", "notes": ["The defect may have further levels in its own layer's wider gap, since a charge whose orbital lies in the bands of 4H-SiC can't be kept on it here.", "In charge −1 it lies 4.9 Å into the amorphous SiO₂ from interface 1, 4H-SiC(11-20) under nitrided SiO₂."], "conventions": "Edges, levels and orbitals count from each functional's own valence edge of 4H-SiC, where that layer comes nearest to the defect. A formation energy has the Fermi level there, and exchanges atoms with H₂ molecules. Atoms keep their numbers in the clean stack. The near atoms' places count from the defect's centre, with z across the layers. Each is at its periodic image nearest that, so a bond may cross the cell's edge. An IAO charge is an atom's charge in our DFT code's intrinsic atomic orbitals. A distortion includes any shift of whole layers against each other, which so small a cell can exaggerate.", "band_edges_eV": {"HSE06": {"4H-SiC": {"valence": 0.0, "conduction": 3.13}, "amorphous SiO₂": {"valence": -2.57, "conduction": 4.9}}, "HISS": {"4H-SiC": {"valence": 0.0, "conduction": 3.67}, "amorphous SiO₂": {"valence": -2.95, "conduction": 5.59}}, "TASK": {"4H-SiC": {"valence": 0.0, "conduction": 2.96}, "amorphous SiO₂": {"valence": -2.4, "conduction": 6.1}}, "r²SCAN": {"4H-SiC": {"valence": 0.0, "conduction": 2.6}, "amorphous SiO₂": {"valence": -2.15, "conduction": 4.22}}, "G₀W₀ from HSE06, in the bulk crystal, on HSE06's scale, with no like correction to the defect's levels": {"known_error": "G₀W₀'s edges aren't shown to be better than the hybrids'. It has no vertex terms or vibrations, its gap of Si is 1.41 eV, or 26% over the 1.12 measured at room temperature, and a start from r²SCAN made seven crystals' gaps 6 to 15% narrower.", "4H-SiC": {"valence": -0.68, "conduction": 3.01}}}, "lowest held charges as the Fermi level rises through the gap of 4H-SiC": {"HSE06": ["+1", "−1"], "HISS": ["+1", "−1"], "TASK": ["+1", "−1"], "r²SCAN": ["+1", "−1"]}, "charge_transition_levels": [{"charges": "+1/0", "eV": {"HSE06": 2.7, "HISS": 2.94, "TASK": 2.15, "r²SCAN": 2.12}, "against 4H-SiC": {"in the gap": ["HSE06", "HISS", "TASK", "r²SCAN"]}, "in_HSE06": {"both_charges_can_be_the_lowest": false, "mass_weighted_distortion_angstrom_root_u": 3.1, "note": "The two charges differ in their bonds, so the distortion and any relaxation energy include that rebonding, which may have a barrier.", "from the edges of 4H-SiC, eV": {"over_valence": 2.7, "under_conduction": 0.43}, "from the edges of amorphous SiO₂, eV": {"over_valence": 5.27, "under_conduction": 2.2}, "eV in a cell of twice the area": 2.67}}, {"charges": "+1/−1", "eV": {"HSE06": 2.17, "HISS": 2.49, "TASK": 1.77, "r²SCAN": 1.67}, "against 4H-SiC": {"in the gap": ["HSE06", "HISS", "TASK", "r²SCAN"]}, "in_HSE06": {"both_charges_can_be_the_lowest": true, "mass_weighted_distortion_angstrom_root_u": 6.4, "note": "The two charges differ in their bonds, so the distortion and any relaxation energy include that rebonding, which may have a barrier.", "from the edges of 4H-SiC, eV": {"over_valence": 2.17, "under_conduction": 0.96}, "from the edges of amorphous SiO₂, eV": {"over_valence": 4.74, "under_conduction": 2.73}, "eV in a cell of twice the area": 2.16}}, {"charges": "0/−1", "eV": {"HSE06": 1.64, "HISS": 2.04, "TASK": 1.38, "r²SCAN": 1.21}, "against 4H-SiC": {"in the gap": ["HSE06", "HISS", "TASK", "r²SCAN"]}, "in_HSE06": {"both_charges_can_be_the_lowest": false, "mass_weighted_distortion_angstrom_root_u": 6.0, "note": "The two charges differ in their bonds, so the distortion and any relaxation energy include that rebonding, which may have a barrier.", "from the edges of 4H-SiC, eV": {"over_valence": 1.64, "under_conduction": 1.49}, "from the edges of amorphous SiO₂, eV": {"over_valence": 4.21, "under_conduction": 3.26}, "at the fixed atoms of charge −1": {"vertical_level_eV": -0.23, "relaxation_energy_eV": 1.87}, "eV in a cell of twice the area": 1.66}}], "U = E(q+1) + E(q−1) − 2E(q), in eV, by q": {"0": {"HSE06": -1.06, "HISS": -0.89, "TASK": -0.77, "r²SCAN": -0.91}}, "charge_states": [{"charge": "+1", "formation_energy_eV": {"HSE06": -0.33, "HISS": -0.6, "r²SCAN": 0.16}, "in_HSE06": {"net_spin_moment_mu_B": 0, "atoms": [{"atom": "H252", "bonds_angstrom": {"O248": 1.001}, "iao_charge": 0.42}], "new_bonds_angstrom": {"O248–H252": 1.0}, "largest_move_of_a_host_atom_angstrom": {"within 5 Å": 0.17, "beyond": 0.07}, "included_correction_for_periodic_images_eV": 0.17, "near_atoms_angstrom": {"H252": [1.07, -2.11, -0.07], "O248": [1.05, -2.07, -1.07], "O192": [1.27, 1.32, 1.97], "O196": [0.03, -1.15, 2.52], "O216": [-0.81, 2.64, -0.35], "O199": [-0.6, 1.19, -2.51], "Si175": [-1.67, 1.9, -1.51], "O232": [-2.72, 0.76, -1.02], "O218": [-1.29, 1.11, 2.54], "O233": [-2.46, -0.89, 1.61], "O212": [-0.85, -1.37, -2.64], "Si172": [-1.42, -0.47, 2.75], "O209": [-1.39, -2.79, -0.41], "Si187": [-0.51, -2.6, -1.71], "Si179": [0.04, 2.0, 2.74], "O204": [2.99, 1.65, 0.02], "Si167": [-0.32, -0.08, -3.47]}}, "change of HSE06's formation energy in a cell of twice the area, eV": 0.03, "higher_forms_without_the_electronic_search": {"r²SCAN": [{"eV_higher": 0.34, "net_spin_moment_mu_B": 0, "new_bonds_angstrom": {"O234–H252": 0.98}}, {"eV_higher": 0.39, "net_spin_moment_mu_B": 0, "new_bonds_angstrom": {"O221–H252": 0.99}}]}}, {"charge": "0", "formation_energy_eV": {"HSE06": 2.37, "HISS": 2.34, "r²SCAN": 2.28}, "in_HSE06": {"net_spin_moment_mu_B": 1, "atoms": [{"atom": "H252", "bonds_angstrom": {}, "iao_charge": 0.01}], "largest_move_of_a_host_atom_angstrom": {"within 5 Å": 0.03, "beyond": 0.02}, "hirshfeld_spins": {"H252": 0.79}, "hyperfine_couplings_MHz": [{"atom": "H252", "isotope": "H-1", "isotropic": 1464.5, "principal_values": [1463.9, 1464.6, 1465.1]}, {"atom": "O248", "isotope": "O-17", "isotropic": -16.7, "principal_values": [-21.0, -14.6, -14.6]}, {"atom": "O192", "isotope": "O-17", "isotropic": -7.9, "principal_values": [-11.3, -6.3, -6.2]}, {"atom": "Si175", "isotope": "Si-29", "isotropic": 1.3, "principal_values": [0.3, 1.8, 1.8]}], "localised_orbitals": [{"eV": -1.7, "spin": "up", "filling": 1.0, "share_on_the_near_atoms": 0.85, "largest_shares": {"H252": 0.69}}], "included_correction_for_periodic_images_eV": 0.0, "near_atoms_angstrom": {"H252": [0.0, 0.0, 0.0], "O248": [1.06, -2.05, -1.24], "O192": [1.31, 1.33, 2.0], "O216": [-0.8, 2.65, -0.36], "O196": [0.05, -1.15, 2.61], "O199": [-0.59, 1.19, -2.54], "Si175": [-1.64, 1.88, -1.52], "O232": [-2.71, 0.76, -1.03], "O233": [-2.45, -0.87, 1.61], "O218": [-1.27, 1.11, 2.57], "Si187": [-0.41, -2.56, -1.71], "Si172": [-1.4, -0.48, 2.75], "O212": [-0.94, -1.38, -2.66], "O209": [-1.38, -2.8, -0.45], "Si179": [0.05, 2.01, 2.74], "O204": [3.0, 1.65, 0.03], "Si167": [-0.33, -0.12, -3.46]}}, "change of HSE06's formation energy in a cell of twice the area, eV": 0.0, "higher_forms_without_the_electronic_search": {"r²SCAN": [{"eV_higher": 0.62, "net_spin_moment_mu_B": 1, "new_bonds_angstrom": {"O199–H252": 0.96}, "broken_bonds_angstrom": {"Si175–O199": 3.36}}, {"eV_higher": 0.71, "net_spin_moment_mu_B": 1, "new_bonds_angstrom": {"O234–H252": 0.96}, "broken_bonds_angstrom": {"Si186–O234": 3.09}}]}}, {"charge": "−1", "formation_energy_eV": {"HSE06": 4.01, "HISS": 4.38, "r²SCAN": 3.5}, "in_HSE06": {"net_spin_moment_mu_B": 0, "atoms": [{"atom": "H252", "bonds_angstrom": {"Si165": 1.518}, "iao_charge": -0.29}], "new_bonds_angstrom": {"Si165–H252": 1.52}, "largest_move_of_a_host_atom_angstrom": {"within 5 Å": 0.39, "beyond": 0.1}, "localised_orbitals": [{"eV": 0.27, "spin": "both", "filling": 1.0, "share_on_the_near_atoms": 0.97, "largest_shares": {"H252": 0.48, "O247": 0.16, "O211": 0.13, "O221": 0.09}}], "included_correction_for_periodic_images_eV": 0.16, "near_atoms_angstrom": {"O248": [1.13, -2.14, -1.23], "O192": [1.33, 1.31, 2.0], "O216": [-0.75, 2.65, -0.37], "O199": [-0.56, 1.17, -2.53], "O196": [0.1, -1.19, 2.62], "O232": [-2.62, 0.76, -0.92], "Si175": [-1.61, 1.87, -1.51], "O233": [-2.4, -0.92, 1.65], "O218": [-1.23, 1.07, 2.6], "O212": [-0.87, -1.4, -2.65], "Si187": [-0.35, -2.59, -1.7], "Si172": [-1.36, -0.51, 2.77], "O209": [-1.34, -2.81, -0.44], "Si179": [0.08, 1.99, 2.74], "O204": [3.05, 1.61, 0.03], "Si167": [-0.3, -0.14, -3.46], "H252": [3.91, 0.51, -2.36], "Si165": [4.52, -0.72, -3.01]}}, "change of HSE06's formation energy in a cell of twice the area, eV": 0.02, "higher_forms_without_the_electronic_search": {"r²SCAN": [{"eV_higher": 0.16, "net_spin_moment_mu_B": 0, "new_bonds_angstrom": {"Si190–H252": 1.53}}, {"eV_higher": 0.26, "net_spin_moment_mu_B": 0, "new_bonds_angstrom": {"Si184–H252": 1.51}}, {"eV_higher": 0.35, "net_spin_moment_mu_B": 0, "new_bonds_angstrom": {"Si167–H252": 1.48}}]}}], "agreement_of_the_functionals": {"formation_energies_of_one_sign": "2 of 3"}, "run_times": ["r²SCAN relaxation in our DFT code, 14 runs (251 to 252 atoms): 35 to 301 s each on 16 vCPUs (AMD EPYC, AMD EPYC 9755, Intel Xeon).", "search of the defect's forms with the learned potential PET-MAD, 2 runs (252 atoms): 355 to 432 s each on 16 vCPUs (AMD EPYC, Intel Xeon).", "r²SCAN single point with a search for lower states in our DFT code (251 atoms): 76 s on 16 vCPUs (AMD EPYC).", "r²SCAN rough single points on the proposed forms in our DFT code, 8 runs (252 atoms): 55 to 172 s each on 16 vCPUs (AMD EPYC, AMD EPYC 9755, Intel Xeon).", "r²SCAN relaxation in our DFT code, 17 runs (252 atoms): 10 to 31 s each on one H100.", "relaxations with a learned potential, and not DFT, 6 runs (252 atoms): 8 to 23 s each on one shared H100.", "r²SCAN single point with a search for lower states in our DFT code, 3 runs (252 atoms): 12 to 19 s each on one H100.", "HSE06 relaxation in our DFT code (251 atoms): 246 s on 16 vCPUs (AMD EPYC).", "HSE06 single point with a search for lower states in our DFT code (251 atoms): 25 s on one H200.", "HSE06 relaxation in our DFT code, 6 runs (252 to 503 atoms): 13 to 42 s each on one H100.", "HSE06 single point with a search for lower states in our DFT code, 4 runs (252 atoms): 28 to 57 s each on one H100.", "HISS single point with a search for lower states in our DFT code, 3 runs (252 atoms): 41 to 42 s each on one H100.", "HISS single point with a search for lower states in our DFT code (251 atoms): 45 s on one H200.", "TASK single point with a search for lower states in our DFT code, 3 runs (252 atoms): 10 to 13 s each on one H100.", "TASK single point with a search for lower states in our DFT code (251 atoms): 71 s on 16 vCPUs (AMD EPYC).", "HSE06 relaxation in our DFT code (502 atoms): 31 s on one H200."]}